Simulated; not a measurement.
{"formula": "Si(NH3)2F4", "space_group": "P2_1/c", "property": "orbital make-up of the electronic states", "method": {"name": "r²SCAN+rVV10, with Löwdin's projections of the states", "program": "our DFT code", "known_error": "In our tests on 61 crystals, our DFT code and VASP agreed within 0.05 eV on a centre and 1 point on a share nine times in ten, but another choice of orbitals often changes a share by 10 to 60% of itself, and typically moves a centre by 0.1 eV, or by 0.3 for an early metal's d and 0.7 for a metal's p."}, "notes": ["Our DFT code projects the states on free atoms' orbitals, made orthogonal by Löwdin's method, and our own script averages over energy, so counts and shares are approximate.", "A shell's centre is the mean energy of the middle 80% of its filled states, over all its element's atoms, and its marks are the means around their 10% and 90% points. Its count includes its share of the bonds, so a formally empty shell has one too.", "What a shell has below the lowest energy that is counted, as in the 2s bands of N, O and F, is left out, so its count can be short.", "Energies are from the valence-band top, and states are counted down to −12 eV. A shell may have gaps between its marks, so its centre is a mean and needn't be a level. Weight in a distant band can pull a mark far out, and the centre too.", "The shares of the highest filled and the lowest empty state are means over any states that are degenerate with them. Those within 0.3 eV can differ, since a flatter band nearby can outweigh that state.", "The remaining notes are on the crystal's structure and ground state.", "In a crystal of molecules, the gap in r²SCAN+rVV10 was typically 35 to 45% narrower than by G₀W₀ in our tests."], "caution": "Some of these results are doubtful; see the notes after them.", "structure": {"cell": {"a": 4.963, "b": 7.276, "c": 6.227, "beta": 97.62}, "sites": [["Si", "2a", 0, 0, 0], ["N", "4e", 0.2415, 0.0401, 0.2579], ["H", "4e", 0.2071, 0.5577, 0.8688], ["H", "4e", 0.2175, 0.1673, 0.3216], ["H", "4e", 0.4382, 0.0265, 0.2281], ["F", "4e", 0.1152, 0.7173, 0.4976], ["F", "4e", 0.2422, 0.0691, 0.8502]], "relaxed_in": "r²SCAN+rVV10", "starting_structure": "a calculated one from the Materials Project"}, "values": {"filled_shells": {"Si 3p": {"electrons_per_atom": 0.8, "centre_eV": -3.88, "lower_mark_eV": -5.1, "upper_mark_eV": -2.6}, "N 2p": {"electrons_per_atom": 4.3, "centre_eV": -3.85, "lower_mark_eV": -5.5, "upper_mark_eV": -0.7}, "H 1s": {"electrons_per_atom": 0.4, "centre_eV": -4.9, "lower_mark_eV": -5.6, "upper_mark_eV": -2.6}, "F 2p": {"electrons_per_atom": 5.7, "centre_eV": -1.92, "lower_mark_eV": -4.7, "upper_mark_eV": -0.5}}, "shares_within_0.3_eV_of_the_valence_band_top_percent": {"F 2p": 65, "N 2p": 29, "H 1s": 2, "Si 3p": 1, "the rest": 3}, "shares_within_0.3_eV_of_the_conduction_band_bottom_percent": {"H 1s": 47, "Si 3p": 1, "F 2p": 1, "N 2p": 1, "the rest": 50}, "shares_of_the_highest_filled_state_percent": {"F 2p": 63, "N 2p": 31, "Si 3p": 2, "H 1s": 1, "the rest": 2}, "shares_of_the_lowest_empty_state_percent": {"H 1s": 49, "F 2p": 1, "the rest": 50}}, "ground_state": {"method": "r²SCAN+rVV10", "program": "our DFT code", "energy_above_hull_meV_per_atom": 0, "magnetic_order": "none"}, "notes_on_the_results": {"notes": ["The rest of the states lies in shells that aren't named, such as most elements' outer s, or in no orbital, as between the atoms. At the conduction-band bottom it is so large that the named shells are a poor description."]}, "run_times": {"this_property": ["Our DFT code, r²SCAN+rVV10 single point with density of states (26 atoms, 80 k-points, 792-point k-mesh for the density of states): 29 s on 16 vCPUs (AMD EPYC)."]}}